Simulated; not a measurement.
{"formula": "Ba3ScU2O9", "space_group": "Cm", "property": "effective masses", "method": {"name": "r²SCAN+U without spin–orbit coupling or phonons, as the bare bands' conductivity masses, averaged over each edge's carriers at 300 K", "program": "The DFT code and BoltzTraP2 26.3.1"}, "notes": ["A carrier's mass is the harmonic mean over directions.", "The distance to the next band is the least at one k-point, among the states within 0.1 eV of the edge.", "A density-of-states mass is that of one band with both spins which would hold as many carriers.", "The moments are held in their order, which a real crystal may have lost at 300 K. Another order, even of nearly the same energy, can halve or double a heavy mass.", "Values are capped at 50 mₑ. A heavier mass is only rough, and the interpolation's noise can make it far too light.", "These masses can depend strongly on the U, and with the same U two codes differed by a quarter in one of our tests. Real carriers in such a crystal may hop as small polarons, which are left out.", "In reality an actinide's 5f bands are much changed by spin–orbit coupling and by correlation, which are left out, so the figures for any edge that is made of them are only a rough guide.", "Coordinates of k are in the reciprocal axes of the conventional cell.", "The remaining notes are on the crystal's structure and ground state.", "The ground state's moments on uranium are the spins alone, without the orbital moments that spin–orbit coupling brings. The real moments on uranium, and their order, may be quite different, or they may vanish.", "In our tests on UO₂, CeO₂ and CeF₃, the gap in r²SCAN+U was about 1 to 3 eV too narrow (against the measured gaps in Chen and Kaltsoyannis, J. Phys. Chem. C 126, 11426, 2022; Lukens et al., Chemical Science, 2023; and Itoh et al., Journal of Luminescence, 2009).", "With spin–orbit coupling a gap in r²SCAN+U is usually too narrow, so it needn't be nearer the real one than the gap without.", "r²SCAN+U can choose the wrong magnetic order, or give one to a crystal that really has none.", "With a U, an order of the f orbitals can distort a crystal far more than it really does."], "caution": "Some of these results are doubtful; see the notes after them.", "values": {"electron_mass_mₑ": 5.2, "electron_masses_by_direction_mₑ": {"along b": 2.3, "at 14° from the normal to the bc plane": 11, "at 14° from c": 20}, "electron_density_of_states_mass_mₑ": 5.3, "effective_density_of_conduction_states_at_300_K_per_cm3": 3e+20, "conduction_bottom_at": "near k = (0.1, 0, −0.4)", "distance_to_the_next_conduction_band_of_its_spin_eV": 0.02, "distance_to_the_conduction_bottom_of_the_other_spin_eV": 0.21, "hole_mass_mₑ": 32, "hole_masses_by_direction_mₑ": {"along b": 14, "at 7° from c": "over 50", "at 7° from the normal to the bc plane": "over 50"}, "hole_density_of_states_mass_mₑ": 13, "effective_density_of_valence_states_at_300_K_per_cm3": 1.2e+21, "valence_top_at": "zone-boundary point k = (0.5, 0.5, 0)", "distance_to_the_next_valence_band_of_its_spin_eV": 0.36, "distance_to_the_valence_top_of_the_other_spin_eV": 2.68}, "structure": {"cell": {"a": 10.563, "b": 6.109, "c": 7.526, "beta": 90.29}, "sites": [["Ba", "2a", 0, 0, 0], ["Ba", "2a", 0.331, 0, 0.6574], ["Ba", "2a", 0.664, 0, 0.3171], ["Sc", "2a", 0.3304, 0, 0.1548], ["U", "2a", 0.661, 0, 0.8369], ["U", "2a", 0.9985, 0, 0.4802], ["O", "2a", 0.174, 0, 0.3406], ["O", "2a", 0.4763, 0, 0.9759], ["O", "2a", 0.8278, 0, 0.6356], ["O", "4b", 0.0748, 0.2446, 0.6573], ["O", "4b", 0.2349, 0.244, 0.0093], ["O", "4b", 0.4239, 0.2478, 0.3112]], "relaxed_in": "r²SCAN+U (U = 1 eV on uranium)", "starting_structure": "a calculated one from the Alexandria database"}, "ground_state": {"method": "r²SCAN+U", "program": "dft", "energy_above_hull_meV_per_atom": 26, "magnetic_order": "ferromagnetic", "kind_of_order_is_decided_in_this_method": false}, "notes_on_the_results": {"notes": ["Holes, whose edge lies at the zone-boundary point k = (0.5, 0.5, 0): 14.3 mₑ along b, 81 at 7° from c and 97 at 7° from the normal to the bc plane, with a harmonic mean of 32.5. Their density-of-states mass, that of one band with both spins which would hold as many carriers as all their valleys do, is 13.5 mₑ. At the edge's own wavevector, the next band of its spin lies 0.44 eV lower. Among the states within 0.1 eV of the edge, that vertical distance falls to about 0.36 eV. The other spin's edge lies about 2.68 eV lower.", "HSE06 puts the conduction bottom at zone-boundary point k = (0, 0, 0.5), so the electrons' masses may differ from these.", "The gap of these bands, 1.16 eV, is well under HSE06's, 2.07, so their edges may be other states than the real ones, or have other shapes.", "The remaining notes are on the crystal's structure and ground state.", "The crystal's relaxation began in space group P-3m1 with 15 atoms in the primitive cell, and didn't keep that symmetry.", "The magnetic order is undecided, since an order that lay near or below parallel spins in rougher runs has no final run on this structure."], "on_the_method": {"known_error": "We have no test on magnets or on bands as narrow as its electrons' and holes', whose masses depend strongly on the functional and the U, and whose real carriers often hop as small polarons."}}, "run_times": {"this_property": ["r²SCAN+U single point with band energies, 6 runs (15 atoms, 144 k-points, spin-polarised): from 74 s (bands at 1 k-point) to 5.0 min (bands at 320 k-points) on 16 vCPUs (Intel Xeon), summing to 17 min.", "BoltzTraP2, band interpolation and Boltzmann transport (15 atoms, 11 bands, 385 irreducible k-points): 12 s on 4 vCPUs (Intel Xeon).", "Together these used 4.5 vCPU-hours."]}}